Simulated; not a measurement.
{"formula": "BaMgMnTe3", "space_group": "Cmcm", "property": "lattice thermal conductivity", "of": {"temperature_K": 300}, "method": {"name": "the phonons' Boltzmann equation with three-phonon, four-phonon and isotope scattering but none by spins, and wave-like tunnelling between branches, on forces from r²SCAN+rVV10", "program": "The DFT code, phono3py 4.13 and FourPhonon 1.3, with our own scripts for the force constants", "known_error": "In our test of r²SCAN near 300 K on 7 crystals with such strongly damped phonons, it was typically a factor of 1.4 from the measured value, and mostly too low. None of those was a metal or a magnet, or held hydrogen."}, "notes": ["Ba and Mg are ordered here on sites with like surroundings, over which a real sample may mix them at random. The conductivity is the ordered model's. Scattering by disorder is left out, so the disordered alloy's may be several times lower, above all where it mixes unlike masses.", "The conductivity is a mean over directions, for the perfect lattice as it is at 0 K, whether or not that survives to this temperature.", "The force constants were fitted to the forces in 58 randomly displaced supercells, with Born charges found by perturbation theory with PBEsol+U, on the crystal as relaxed in that, with a U of 3.9 eV on Mn.", "The strongest bonds set the cubic forces' share, which says little of a loosely held atom.", "The carriers' medians are weighted by the heat that each mode carries, and that of the free path needn't be the product of the other two. These medians follow whichever modes still carry the heat, so more scattering can raise them.", "The carriers' speed along a direction is only its part that way, and the figures that name no direction are of the mean.", "Branches are counted from the lowest at each wavevector.", "The phonons' mesh has 750 wavevectors, and a listed mode's share of the heat is that of all its equivalent wavevectors together. The modes nearest Γ also stand for the longer waves that the mesh misses, so their shares, and those of the lowest frequencies, depend on the mesh.", "Tunnelling between branches is in the conductivity, and is left out of the shares of the heat and of the medians.", "An element's sites are numbered in the order in which the structure lists them.", "The heat capacity and the diffusivity too are the vibrations' alone.", "Wavevectors q are in the reciprocal axes of the conventional cell.", "The values leave out spin–orbit coupling.", "The remaining notes are on the crystal's structure and ground state.", "Without a U, the gap in r²SCAN+rVV10 of a compound with moments on an open d shell can be several times too narrow.", "With spin–orbit coupling a gap in r²SCAN+rVV10 is usually too narrow, so it needn't be nearer the real one than the gap without.", "r²SCAN+rVV10 can choose the wrong magnetic order, or give one to a crystal that really has none."], "caution": "Some of these results are doubtful; see the notes after them.", "values": {"conductivity_W_per_m_K": 1.1, "conductivity_by_axis_W_per_m_K": {"a": 1.6, "b": 1.0, "c": 0.72}, "isotopically_pure_conductivity_W_per_m_K": 1.1, "conductivity_in_100_nm_grains_W_per_m_K": 0.88, "conductivity_by_axis_within_one_100_nm_grain_W_per_m_K": {"a": 1.2, "b": 0.76, "c": 0.63}, "frequency_below_which_heat_is_carried_in_100_nm_grains_cm-1": {"50%": 46, "90%": 90}, "percent_of_heat_by_the_lowest_three_branches_in_100_nm_grains": 46, "lattice_thermal_diffusivity_mm2_per_s": 0.84, "isochoric_heat_capacity_MJ_per_m3_K": 1.3, "heat_carriers": {"median_free_path_nm": 10, "median_speed_km_per_s": 1.5, "median_lifetime_ps": 6.4, "percent_of_heat_capacity_that_carries_half_the_heat": 1.8}, "heat_carriers_along_the_best_direction": {"median_speed_km_per_s": 1.3, "median_lifetime_ps": 6.0, "percent_of_heat_capacity_that_carries_half_the_heat": 1.3}, "heat_carriers_along_the_worst_direction": {"median_speed_km_per_s": 1.1, "median_lifetime_ps": 6.3, "percent_of_heat_capacity_that_carries_half_the_heat": 0.93}, "frequency_below_which_heat_is_carried_cm-1": {"50%": 38, "90%": 85}, "percent_of_heat_by_frequency_cm-1": {"0 to 20": 28, "20 to 40": 25, "40 to 60": 22, "60 to 80": 13, "80 to 100": 8, "100 to 120": 1, "over 120": 4}, "percent_of_heat_by_branch": {"1": 17, "2": 18, "3": 21, "4": 6, "5": 6, "6": 4, "7 to 36": 29}, "modes_that_carry_the_most_heat": [{"branch": 3, "at": "q = (0, 1/5, 0)", "equivalent_wavevectors": 2, "frequency_cm-1": 14, "speed_km_per_s": 3.1, "lifetime_ps": 110, "percent_of_heat": 4.9}, {"branch": 2, "at": "q = (1/15, 1/5, 0)", "equivalent_wavevectors": 4, "frequency_cm-1": 12, "speed_km_per_s": 1.7, "lifetime_ps": 170, "percent_of_heat": 4.7}, {"branch": 3, "at": "q = (1/15, 0, 0)", "equivalent_wavevectors": 2, "frequency_cm-1": 18, "speed_km_per_s": 3.5, "lifetime_ps": 56, "percent_of_heat": 3.8}, {"branch": 1, "at": "q = (1/15, 0, 0)", "equivalent_wavevectors": 2, "frequency_cm-1": 10, "speed_km_per_s": 1.9, "lifetime_ps": 76, "percent_of_heat": 1.6}, {"branch": 1, "at": "q = (0, 1/5, 1/5)", "equivalent_wavevectors": 4, "frequency_cm-1": 13, "speed_km_per_s": 1.8, "lifetime_ps": 46, "percent_of_heat": 1.5}, {"branch": 1, "at": "q = (1/15, 1/5, 1/5)", "equivalent_wavevectors": 8, "frequency_cm-1": 15, "speed_km_per_s": 1.6, "lifetime_ps": 26, "percent_of_heat": 1.3}, {"branch": 2, "at": "q = (0, 0, 1/5)", "equivalent_wavevectors": 2, "frequency_cm-1": 12, "speed_km_per_s": 2.0, "lifetime_ps": 42, "percent_of_heat": 1.2}, {"branch": 3, "at": "q = (1/15, 1/5, 1/5)", "equivalent_wavevectors": 8, "frequency_cm-1": 29, "speed_km_per_s": 3.0, "lifetime_ps": 6.6, "percent_of_heat": 1.1}], "heat_capacity_weighted_anharmonic_linewidth_percent_of_frequency": 4.6, "cubic_forces_at_classical_thermal_displacements_percent_of_harmonic": 22, "four_phonon_percent_of_heat_carrying_phonons_scattering": 11, "tunnelling_percent_of_conductivity": 12}, "structure": {"cell": {"a": 4.47, "b": 14.937, "c": 11.098}, "sites": [["Ba", "4c", 0, 0.2454, 0.25], ["Mg", "4a", 0, 0, 0], ["Mn", "4c", 0, 0.5301, 0.25], ["Te", "4c", 0, 0.9273, 0.25], ["Te", "8f", 0, 0.3665, 0.5525]], "relaxed_in": "r²SCAN+rVV10", "starting_structure": "a calculated one from the Open Quantum Materials Database"}, "ground_state": {"method": "r²SCAN+rVV10", "program": "dft", "energy_above_hull_meV_per_atom": 23, "magnetic_order": "antiferromagnetic"}, "notes_on_the_results": {"notes": ["The forces are those of the antiferromagnetic state that was calculated, at 0 K. Its spins then have less symmetry than the crystal, so the fit averages the force constants over their domains, and misses the harmonic forces by 0.8%. Heat that the spins carry is left out, and so is their scattering of phonons. That scattering would lower the lattice's part, above all where the spins are disordered. In our test at 300 K, MnF₂, MnO and MnTe, and NiO and Fe₂O₃ with a U, came out at 0.7 to 1.4 times their measured conductivities, but Cr₂O₃ at 3.4 times.", "The conductivity would be 13% higher without four-phonon scattering, and 2% lower in the relaxation-time approximation.", "Our own correction for the longest sound waves, which phono3py's mesh samples poorly, gives 9% of the conductivity.", "The grains' walls are taken to scatter every phonon. The conductivity in grains includes 0.13 W/(m K) of tunnelling, which was calculated again with the walls' scattering added to the modes' widths. The values by axis within one grain include tunnelling.", "Tunnelling isn't calculated again for the mean values without four-phonon scattering and with one isotope of each element, but is held at 0.13 W/(m K).", "By the fitted force constants, the lowest optical mode at Γ is 40 cm⁻¹, with 64% of its kinetic energy on Te (54% on Te2) and 25% on Ba; and the lowest mode of the waves that double the cell, at q = (0, 0, 1/2), is 22 cm⁻¹, moving the atoms mostly along b, with 62% of its kinetic energy on Te (44% on Te2 and 18% on Te1) and 28% on Ba. Under 40 cm⁻¹ the fit can be off by tens of cm⁻¹, and can hide a weak instability. A mode can be low because its atoms are heavy, so these shares needn't show which atom is held most loosely.", "At 300 K its phonons are strongly damped. Heat then also shifts their frequencies, which is left out, and can change the value by a third or more.", "A separate calculation of its harmonic spectrum, by frozen waves, found no imaginary mode at its own wavevectors.", "The remaining notes are on the crystal's structure and ground state.", "The ground state's band edges weren't searched for again with spin–orbit coupling, so its gap with that may be too wide."]}, "run_times": {"this_property": ["Drawing of randomly displaced supercells: 1 s on 4 vCPUs (AMD EPYC).", "r²SCAN+rVV10 single point, 62 runs (spin-polarised): from 34 s (96 atoms, 2 k-points) to 3.1 min (120 atoms, 2×2×2 k-mesh) on 16 vCPUs (AMD EPYC), summing to 79 min.", "PBEsol+U single point (24 atoms, 12 k-points, spin-polarised): 26 s on 4 vCPUs (AMD EPYC).", "PBEsol+U single point (24 atoms, 60 k-points, spin-polarised): 21 s on 16 vCPUs (AMD EPYC).", "PBEsol+U relaxation (24 atoms, 12 k-points, spin-polarised, 6 steps): 21 s on 16 vCPUs (AMD EPYC).", "PBEsol+U single point with band energies, 2 runs (24 atoms, 60 k-points, spin-polarised): 41 s (bands at 26 k-points) and 67 s (bands at 63 k-points) on 16 vCPUs (AMD EPYC).", "PBEsol+U DFPT permittivity and Born charges with their ground state (24 atoms, 24 k-points, further k-points of its own for the field's response, spin-polarised): 3.4 min on 16 vCPUs (AMD EPYC).", "phono3py and FourPhonon, phonon Boltzmann transport with three-phonon scattering and randomly sampled four-phonon processes, after a fit of force constants to given forces (12 atoms, 750 three-phonon q-points): 4.6 min on 16 vCPUs (AMD EPYC).", "Together these used 24 vCPU-hours."]}}